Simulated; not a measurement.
{"material": "amorphous SiO₂/largely crystalline HfO₂ with an oxide layer of Pm", "family": "dipole layers between amorphous silica and largely crystalline hafnia", "design": {"dopant": "Pm", "codopant": null, "share": 50}, "added_cations_1e14_per_cm2": {"Pm": 7.26}, "method": "Learned potentials made this structure. NEP89 quenched the two films, and PET-MAD relaxed them, and then, with every mass set to 25 u, melted the middle of the stack at 5000 K, held it at 3200 K for 4.5 ps, cooled it to 1400 K in 9 ps and then to 100 K, and relaxed it. r²SCAN in our DFT code at 500 eV (PAW, Γ point, dipole correction) then relaxed it for up to 12 steps, towards 0.12 eV/Å. Atoms tagged 0 stayed where the potentials put them, and those tagged 2 moved as one body. The undoped stacks' and crystalline oxides' values were calculated beforehand in our DFT code, with the same PAW files. A threshold shift is the vacuum step of a blank, which is the same stack with a layer of HfO₂, less this stack's. The learned potential is poor for open 4f shells, so it melted La in place of Pm, and only the DFT relaxation tells the two apart. There Pm is trivalent, with its 4f electrons held in the core, so their levels are left out of the gap.", "check_against_measurements": "This method missed its check: for six elements, differences between mean shifts were 0.32 V off, where 0.25 was allowed and predicting no change gives 0.44. That supports a large change's direction, and not its size. The other quantities are unchecked. No measured shift was compared for Pm.", "limits": "There is no silicon channel, gate metal or fixed charge, and the layer was put at the interface by hand. The potentials have no explicit long-range electrostatics. PET-MAD's energies favour large dipoles more than r²SCAN's do, so it probably exaggerates differences between layers. The slab's free faces can set its gap. The melt's height is fixed by an assumed volume for each oxide, which the added thickness mostly repeats.", "note": "This is one small glass. Its step scatters from glass to glass by 0.6 to 1.2 V, depending on the layer, so only the mean of many is a prediction. A state's shares are as our DFT code divides it among the atoms, and another division would give other shares.", "caution": "Some of these results are doubtful; see the notes after them.", "zero_of_the_shifts": "The blank only adds HfO₂ to HfO₂, which should shift nothing, yet its vacuum step lies 0.26 ± 0.05 V from that of the stack with no layer, for an unknown cause. So the zero of these shifts is unsure by about that much, and those from the blank were mostly more negative than the measured ones.", "threshold_shift_of_all_cells_V": {"mean": -0.532, "standard_error": 0.08, "cells": 127, "mean_from_the_stack_with_no_layer": -0.267}, "r2SCAN": {"vacuum_step_hafnia_less_silica_eV": -1.423, "slab_gap_eV": 4.071, "highest_filled_state_shares": {"O": 0.94, "Si": 0.01, "Hf": 0.04, "Pm": 0.02}, "lowest_empty_state_shares": {"O": 0.4, "Si": 0.01, "Hf": 0.59, "Pm": 0.0}, "threshold_shift_V": -0.147, "largest_force_left_eV_per_angstrom": 0.055, "dopants": {"Pm": {"effective_coordination_number": 5.69, "oxygen_bond_angstrom": 2.368, "share_of_its_oxygens_on_Si": 0.47, "share_of_its_oxygens_on_Hf": 0.53}}, "Si_O_Si_bridges": 41, "oxygens_on_one_Si": 15, "O_O_bonds": 0}, "structure_from_the_learned_potentials": {"cell_angstrom": [10.5, 10.5, 29.0], "elements": "O Si Si O O Si Si O O Si O O O O O O Si Si O O O O O Si O O O O O Si O O Si Si Si O O O O O Si O Si O O Si O Si O O O O O O Si Si Si O Si O Si O O O O O Si Si Si O O O O O O O Hf O O Hf Hf O Hf O Hf O O Hf O O O Hf O O Hf O Hf O O Hf O O O O Hf O O O Hf Hf O O O Hf O Hf O Hf O O O Hf O Hf O Hf O O O Hf O O Hf O O Hf O Hf O O O Hf O O O O O Pm O O O O Pm Pm O Pm O Pm Pm O Pm Pm O O", "tags": "01110110100100100000110011110000010110001101001101000110001101001101100012212112121121211212222111121122221221122221211121122112121112212211212211111111111111111111", "positions_angstrom": [[3.617, 1.126, 7.184], [5.717, 0.877, 20.24], [9.772, 1.546, 11.953], [7.363, 0.458, 9.482], [2.63, 7.328, 5.357], [1.378, 2.862, 13.836], [3.554, 0.884, 10.831], [6.095, 4.151, 5.594], [2.888, 2.617, 16.58], [1.507, 3.139, 5.98], [9.418, 0.23, 5.811], [1.873, 8.338, 9.729], [2.141, 4.634, 5.741], [0.182, 6.115, 5.803], [6.177, 3.371, 10.071], [10.441, 2.784, 5.648], [6.279, 2.517, 5.784], [1.749, 6.162, 6.133], [7.219, 9.412, 6.663], [8.988, 1.961, 7.734], [2.687, 10.176, 11.512], [4.389, 0.802, 19.408], [2.459, 2.173, 5.083], [8.832, 9.543, 6.764], [5.859, 6.056, 10.344], [0.78, 5.551, 12.714], [8.363, 5.021, 10.281], [0.35, 3.734, 14.783], [9.32, 8.074, 6.367], [2.61, 7.685, 8.453], [4.846, 8.746, 6.124], [6.202, 2.205, 7.383], [6.778, 5.261, 6.585], [6.436, 10.149, 10.566], [9.443, 6.507, 6.739], [0.675, 2.475, 12.305], [8.573, 2.446, 12.534], [1.699, 2.822, 7.575], [9.465, 6.393, 8.371], [7.808, 2.2, 5.333], [0.27, 7.012, 12.343], [4.068, 7.913, 11.064], [3.26, 8.761, 5.9], [9.941, 7.029, 10.933], [5.09, 1.649, 5.068], [9.194, 1.832, 6.109], [3.812, 2.084, 11.834], [2.617, 8.585, 11.13], [9.324, 9.931, 8.262], [0.501, 4.81, 9.96], [3.969, 6.852, 8.766], [2.619, 8.9, 7.378], [6.53, 4.688, 8.084], [1.65, 7.988, 12.28], [6.836, 4.842, 10.735], [3.077, 2.262, 8.211], [6.088, 8.315, 7.03], [6.265, 6.781, 6.54], [9.737, 5.788, 9.85], [6.481, 9.877, 20.266], [3.602, 1.123, 5.553], [6.766, 4.554, 12.318], [8.343, 5.433, 6.24], [1.749, 6.509, 7.741], [6.898, 0.242, 12.012], [9.704, 1.32, 10.302], [5.746, 3.326, 8.461], [8.872, 0.839, 8.974], [5.243, 7.498, 9.905], [5.972, 8.356, 8.663], [3.092, 10.142, 5.05], [4.138, 3.494, 8.311], [10.298, 10.174, 16.107], [0.33, 7.86, 21.926], [0.379, 9.611, 23.881], [6.437, 8.556, 10.91], [1.745, 9.61, 22.406], [4.896, 8.644, 18.063], [3.453, 10.034, 16.239], [6.993, 2.603, 22.425], [0.672, 7.978, 19.637], [5.582, 0.858, 21.936], [9.162, 9.172, 17.314], [8.7, 2.352, 15.834], [9.585, 4.354, 23.517], [6.527, 10.313, 14.916], [8.437, 9.607, 23.946], [0.604, 0.809, 19.792], [6.508, 4.803, 17.89], [8.105, 4.353, 22.138], [6.856, 6.159, 20.286], [6.993, 6.104, 22.424], [3.18, 9.608, 23.941], [8.439, 6.107, 23.946], [1.744, 2.609, 22.403], [1.09, 4.525, 18.042], [8.209, 5.944, 17.953], [5.017, 7.647, 15.566], [7.279, 7.787, 18.174], [6.997, 9.605, 22.42], [8.954, 5.357, 16.214], [9.906, 9.64, 19.183], [5.623, 2.603, 23.897], [5.578, 4.353, 21.938], [1.743, 6.11, 22.406], [2.859, 7.86, 22.122], [7.524, 10.398, 17.366], [8.108, 7.855, 22.133], [9.583, 7.856, 23.516], [5.698, 4.474, 19.693], [4.457, 6.338, 19.683], [5.579, 7.849, 21.938], [8.438, 2.603, 23.95], [9.586, 0.856, 23.515], [5.624, 6.102, 23.897], [3.366, 8.05, 16.648], [0.328, 4.358, 21.925], [7.003, 1.408, 16.049], [8.086, 8.243, 15.726], [9.836, 0.109, 12.727], [0.381, 2.609, 23.882], [3.592, 1.028, 17.534], [6.428, 2.39, 20.22], [4.326, 4.357, 23.518], [5.623, 9.606, 23.887], [0.175, 4.019, 19.754], [1.362, 6.015, 20.244], [2.862, 0.857, 22.12], [3.141, 5.867, 16.783], [4.327, 7.856, 23.518], [1.687, 0.767, 18.165], [1.662, 9.567, 20.354], [2.79, 5.603, 18.753], [2.858, 4.362, 22.122], [0.379, 6.107, 23.883], [6.313, 8.821, 16.456], [0.333, 0.863, 21.924], [4.328, 0.856, 23.517], [6.336, 2.943, 14.721], [5.422, 1.935, 17.09], [8.11, 0.856, 22.13], [5.825, 7.87, 19.687], [3.181, 2.608, 23.933], [3.181, 6.11, 23.938], [2.703, 1.621, 9.638], [9.928, 2.267, 18.982], [1.792, 7.862, 15.419], [0.723, 5.921, 15.927], [9.987, 7.326, 17.944], [9.922, 7.745, 13.509], [1.563, 2.579, 20.374], [4.925, 0.247, 10.238], [1.167, 9.724, 14.225], [7.985, 9.126, 13.355], [1.493, 1.441, 14.561], [6.029, 2.316, 12.514], [9.04, 5.008, 19.407], [0.375, 2.116, 16.683], [2.158, 4.214, 11.274], [2.67, 3.752, 13.529], [8.472, 4.09, 14.256], [4.588, 4.002, 16.202], [4.024, 3.987, 18.784], [2.193, 7.647, 18.375]]}, "structure_after_r2SCAN": {"cell_angstrom": [10.5, 10.5, 29.0], "elements": "O Si Si O O Si Si O O Si O O O O O O Si Si O O O O O Si O O O O O Si O O Si Si Si O O O O O Si O Si O O Si O Si O O O O O O Si Si Si O Si O Si O O O O O Si Si Si O O O O O O O Hf O O Hf Hf O Hf O Hf O O Hf O O O Hf O O Hf O Hf O O Hf O O O O Hf O O O Hf Hf O O O Hf O Hf O Hf O O O Hf O Hf O Hf O O O Hf O O Hf O O Hf O Hf O O O Hf O O O O O Pm O O O O Pm Pm O Pm O Pm Pm O Pm Pm O O", "tags": "01110110100100100000110011110000010110001101001101000110001101001101100012212112121121211212222111121122221221122221211121122112121112212211212211111111111111111111", "positions_angstrom": [[3.617, 1.126, 7.184], [5.292, 0.563, 19.887], [9.633, 1.453, 11.918], [7.302, 0.442, 9.403], [2.63, 7.328, 5.357], [1.125, 2.652, 13.844], [3.485, 0.91, 10.83], [6.095, 4.151, 5.594], [2.392, 2.32, 16.406], [1.507, 3.139, 5.98], [9.418, 0.23, 5.811], [1.862, 8.324, 9.728], [2.141, 4.634, 5.741], [0.182, 6.115, 5.803], [6.171, 3.37, 10.068], [10.441, 2.784, 5.648], [6.279, 2.517, 5.784], [1.749, 6.162, 6.133], [7.219, 9.412, 6.663], [8.988, 1.961, 7.734], [2.647, 10.189, 11.506], [3.943, 0.485, 19.088], [2.459, 2.173, 5.083], [8.832, 9.543, 6.764], [5.854, 6.069, 10.364], [0.74, 5.557, 12.774], [8.341, 5.004, 10.286], [-0.025, 3.497, 14.658], [9.32, 8.074, 6.367], [2.61, 7.685, 8.453], [4.846, 8.746, 6.124], [6.202, 2.205, 7.383], [6.778, 5.261, 6.585], [6.409, 10.158, 10.527], [9.443, 6.507, 6.739], [0.559, 2.373, 12.253], [8.452, 2.396, 12.454], [1.699, 2.822, 7.575], [9.465, 6.393, 8.371], [7.808, 2.2, 5.333], [0.206, 6.999, 12.317], [4.04, 7.939, 11.062], [3.26, 8.761, 5.9], [9.962, 6.981, 10.875], [5.09, 1.649, 5.068], [9.194, 1.832, 6.109], [3.722, 2.167, 11.785], [2.575, 8.594, 11.142], [9.324, 9.931, 8.262], [0.478, 4.737, 9.95], [3.969, 6.852, 8.766], [2.619, 8.9, 7.378], [6.53, 4.688, 8.084], [1.564, 8.012, 12.272], [6.818, 4.844, 10.746], [3.077, 2.262, 8.211], [6.088, 8.315, 7.03], [6.265, 6.781, 6.54], [9.732, 5.733, 9.827], [6.06, 9.568, 19.919], [3.602, 1.123, 5.553], [6.678, 4.505, 12.314], [8.343, 5.433, 6.24], [1.749, 6.509, 7.741], [6.901, 0.26, 11.947], [9.638, 1.282, 10.277], [5.746, 3.326, 8.461], [8.831, 0.827, 8.946], [5.216, 7.499, 9.906], [5.972, 8.356, 8.663], [3.092, 10.142, 5.05], [4.138, 3.494, 8.311], [9.825, 9.972, 15.873], [-0.094, 7.543, 21.574], [-0.045, 9.295, 23.529], [6.411, 8.57, 10.916], [1.321, 9.293, 22.054], [4.475, 8.401, 17.721], [2.926, 9.709, 15.873], [6.57, 2.286, 22.073], [0.277, 7.653, 19.303], [5.158, 0.541, 21.584], [8.714, 8.911, 17.056], [8.276, 2.114, 15.72], [9.161, 4.037, 23.165], [6.164, 10.084, 14.632], [8.013, 9.29, 23.594], [0.167, 0.482, 19.46], [6.101, 4.512, 17.496], [7.681, 4.036, 21.786], [6.461, 5.871, 19.919], [6.57, 5.787, 22.072], [2.756, 9.291, 23.589], [8.015, 5.79, 23.594], [1.32, 2.292, 22.052], [0.649, 4.222, 17.691], [7.802, 5.668, 17.655], [4.623, 7.356, 15.239], [6.848, 7.501, 17.825], [6.573, 9.288, 22.068], [8.613, 5.207, 15.921], [9.472, 9.336, 18.915], [5.2, 2.286, 23.545], [5.154, 4.036, 21.586], [1.319, 5.793, 22.054], [2.436, 7.543, 21.77], [7.072, 10.125, 17.114], [7.684, 7.538, 21.781], [9.16, 7.539, 23.164], [5.316, 4.172, 19.304], [4.067, 6.015, 19.306], [5.155, 7.532, 21.586], [8.014, 2.286, 23.598], [9.162, 0.54, 23.163], [5.2, 5.785, 23.545], [2.98, 7.707, 16.333], [-0.096, 4.042, 21.573], [6.577, 1.146, 15.817], [7.702, 8.029, 15.397], [9.675, 0.008, 12.666], [-0.043, 2.292, 23.53], [3.121, 0.687, 17.218], [6.019, 2.065, 19.861], [3.903, 4.04, 23.166], [5.199, 9.289, 23.535], [-0.249, 3.711, 19.415], [0.959, 5.678, 19.909], [2.438, 0.541, 21.768], [2.772, 5.519, 16.45], [3.903, 7.539, 23.166], [1.215, 0.411, 17.82], [1.26, 9.251, 20.012], [2.395, 5.254, 18.415], [2.434, 4.045, 21.77], [-0.044, 5.79, 23.531], [5.905, 8.553, 16.09], [-0.091, 0.546, 21.572], [3.904, 0.539, 23.165], [5.955, 2.734, 14.485], [4.926, 1.617, 16.749], [7.686, 0.539, 21.778], [5.397, 7.576, 19.324], [2.757, 2.292, 23.581], [2.757, 5.793, 23.586], [2.655, 1.586, 9.603], [9.506, 1.953, 18.656], [1.353, 7.556, 15.224], [0.38, 5.612, 15.669], [9.56, 7.054, 17.68], [9.744, 7.732, 13.377], [1.143, 2.267, 20.024], [4.903, 0.318, 10.282], [0.856, 9.514, 14.205], [7.833, 9.052, 13.205], [1.14, 1.198, 14.473], [5.96, 2.27, 12.281], [8.595, 4.647, 19.076], [-0.056, 1.843, 16.465], [1.94, 4.091, 11.432], [2.446, 3.555, 13.734], [8.088, 3.819, 14.231], [4.074, 3.616, 15.86], [3.635, 3.659, 18.449], [1.805, 7.296, 18.064]]}, "notes_on_the_results": {"known_limit": "Where our DFT code holds a lanthanide's 4f shell in the core, it uses pslibrary's PAW files with an added f projector. That projector was set by agreement with VASP, so a repeat in VASP isn't wholly independent. "}, "run_times": ["melt and quench of 2 cells with the learned potential PET-MAD, 64 runs (164 atoms): 2,072 to 5,028 s each on 4 vCPUs (AMD EPYC, Intel Xeon).", "r²SCAN relaxation in our DFT code, 128 runs (164 atoms): 156 to 1,005 s each on 16 vCPUs (AMD EPYC, Intel Xeon).", "HSE06 single point in our DFT code, 4 runs (164 atoms): 430 to 716 s each on 16 vCPUs (AMD EPYC, Intel Xeon)."]}